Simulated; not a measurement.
{"formula": "Ba2CuO2I2", "space_group": "I4/mmm", "property": "band gap", "method": {"name": "HSE06, without phonons or spin–orbit coupling", "program": "dft", "known_error": "In our tests on nine magnetic oxides of copper, HSE06's gap was always wider than the measured one, by 1.4 eV on average."}, "notes": ["Whether the gap is direct is judged in the zone of the magnetic cell, which is twice as large as the crystal's primitive cell and folds its bands.", "Spin–orbit coupling, which is left out, may narrow this gap.", "In our tests on 207 iodides, it took 0.2 eV off the gap in the median, and up to 0.5.", "HSE06 with spin–orbit coupling isn't set up here for magnets.", "The remaining notes are on the crystal's structure and ground state.", "r²SCAN+rVV10 can choose the wrong magnetic order, or give one to a crystal that really has none."], "values": {"band_gap_eV": 1.62, "gap_type": "indirect", "least_direct_gap_eV": 1.95, "band_gap_with_spin_orbit_eV": null, "sizes_of_the_largest_moments_within_atomic_spheres_μB": {"Cu": 0.66}}, "structure": {"cell": {"a": 4.145, "c": 20.514}, "sites": [["Ba", "4e", 0, 0, 0.4124], ["Cu", "2a", 0, 0, 0], ["O", "4c", 0, 0.5, 0], ["I", "4e", 0, 0, 0.176]], "relaxed_in": "r²SCAN+rVV10", "starting_structure": "a calculated one from the Alexandria database"}, "ground_state": {"method": "r²SCAN+rVV10", "program": "dft", "energy_above_hull_meV_per_atom": 54, "band_gap_eV": 0.24, "band_gap_with_spin_orbit_eV": 0.0, "magnetic_order": "antiferromagnetic"}, "run_times": {"this_property": ["HSE06 single point with band energies, 3 runs (14 atoms, 36 k-points, spin-polarised): from 31 s (bands at 7 k-points) to 34 s (bands at 15 k-points) on 16 vCPUs (AMD EPYC), summing to 99 s."]}}